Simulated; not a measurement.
{"material": "amorphous Ni₇₀Si₃₀", "nominal_atomic_percent": {"Ni": 70.0, "Si": 30.0}, "how_its_cells_were_made": "The learned potential PET-MAD-S 1.6 cooled 6 melts of about 100 atoms (starting temperature 1700 to 2000 K) at 19 to 60 K/ps, with its pressure corrected to DFT's, to 45% of their starting temperature, and then to 300 K in a few ps. VASP, in r²SCAN at one k-point, without spin, then relaxed each glass's atoms and volume at 0 K. So fast a quench leaves more disorder than a real glass has, and the composition may really crystallise or unmix.", "cell": "Number 4 of 6. One cell's values scatter about the glass's.", "atoms_in_the_cell": {"Ni": 70, "Si": 30}, "structure": {"method": "A learned potential's quench, relaxed in r²SCAN by VASP.", "cubic_cell_side_angstrom": 10.306, "positions_angstrom": {"Ni": [[4.19, 9.0, 5.99], [6.56, 3.06, 7.28], [1.54, 1.45, 4.46], [1.24, 8.35, 2.36], [3.73, 4.17, 9.91], [9.18, 4.64, 3.77], [4.65, 6.44, 0.3], [0.82, 2.52, 2.43], [8.49, 0.37, 5.37], [4.4, 7.24, 7.97], [6.82, 8.16, 2.83], [9.43, 0.84, 1.89], [2.68, 5.16, 7.67], [10.24, 2.59, 0.02], [4.42, 8.97, 3.46], [6.29, 4.15, 9.39], [0.61, 6.89, 7.74], [5.38, 2.54, 1.15], [3.89, 3.13, 7.38], [6.81, 0.89, 8.95], [7.15, 2.35, 5.02], [8.89, 0.43, 7.76], [9.22, 7.53, 3.29], [7.24, 6.13, 4.14], [2.37, 1.83, 0.35], [5.25, 8.65, 1.12], [3.36, 8.63, 9.8], [4.22, 6.25, 5.72], [1.69, 9.19, 7.9], [2.25, 5.97, 1.25], [0.1, 4.56, 1.5], [0.78, 1.36, 8.39], [6.62, 6.29, 6.44], [4.25, 4.26, 2.3], [8.32, 4.96, 7.84], [8.11, 5.94, 1.87], [9.9, 8.83, 6.47], [2.75, 7.45, 4.19], [4.92, 1.74, 5.78], [6.62, 6.59, 8.93], [7.62, 2.25, 0.49], [6.84, 4.05, 3.0], [9.45, 2.18, 4.16], [4.75, 0.34, 7.77], [10.27, 9.8, 4.0], [5.49, 4.3, 5.22], [0.88, 10.2, 0.12], [8.52, 4.48, 10.29], [1.08, 7.78, 10.14], [9.02, 6.79, 9.69], [4.74, 0.47, 10.28], [2.7, 0.98, 6.71], [9.21, 8.75, 1.04], [1.44, 3.03, 6.54], [1.87, 9.43, 5.43], [7.15, 10.15, 1.04], [7.15, 1.52, 2.83], [3.3, 1.86, 2.63], [7.95, 8.31, 5.15], [3.2, 3.24, 4.81], [0.93, 5.89, 3.36], [1.56, 5.6, 5.65], [0.75, 5.14, 9.54], [9.17, 2.77, 6.63], [9.33, 6.25, 5.76], [3.09, 9.95, 1.47], [6.44, 8.82, 7.08], [6.18, 10.17, 4.58], [7.8, 8.92, 9.19], [4.96, 6.45, 3.04]], "Si": [[2.24, 3.78, 1.35], [10.0, 8.85, 8.82], [1.3, 0.37, 2.41], [2.82, 0.43, 9.01], [6.78, 0.78, 6.69], [0.31, 0.78, 6.2], [3.37, 7.74, 1.87], [0.89, 3.74, 4.39], [5.11, 5.06, 7.62], [1.9, 3.24, 8.84], [10.25, 6.71, 1.39], [0.57, 7.65, 4.76], [2.69, 6.5, 9.36], [8.82, 3.12, 2.11], [8.19, 9.81, 3.22], [6.16, 5.0, 1.11], [8.34, 7.4, 7.47], [2.53, 7.52, 6.62], [8.41, 2.77, 8.75], [3.58, 0.45, 4.55], [5.52, 8.89, 9.16], [5.23, 2.58, 3.66], [7.15, 7.56, 0.63], [3.14, 5.28, 3.9], [5.0, 2.32, 9.13], [7.78, 4.43, 5.58], [5.74, 7.77, 4.89], [5.21, 0.4, 2.25], [0.17, 4.69, 7.3], [8.98, 0.54, 10.01]]}}, "density": {"method": "The volume that VASP's r²SCAN gave after the learned potential's quench.", "known_error": "Against 31 measured amorphous metals it was 3% high on average, and its root-mean-square error in a change was 9%.", "g_per_cm3": 7.51}, "resistivity": {"method": "Calculated by the Kubo–Greenwood formula, in r²SCAN without spin, by our plane-wave PAW DFT code, at 500 eV on a shifted 3×3×3 mesh. The formula's delta function is broadened to a half-width of 0.1 eV at 1/e of its height. The conductivity is averaged over the axes. The structure is VASP's relaxed one, with no thermal motion, so the temperature enters only by the Fermi function. Spin–orbit coupling, localisation beyond the cell, and a real sample's impurities, voids and surfaces are left out.", "known_error": "It narrowly missed our bar on 93 measured amorphous metals with under 40% of Mn, Fe and Co. It was about 10% low on average, and the root-mean-square error of the logarithm was 26% (32% among films), against 53% for one constant. By a split made afterwards, the 71 that are based on transition metals give 21% against 28%, with 83% of clearly different pairs in the right order, where our bar is 85%. All ten that measure over 300 µΩ cm came out at 0.4 to 0.7 of that. Only one of the 93 held nitrogen, and none was a boride or phosphide of an early transition metal.", "at_300_k_microohm_cm": 135.0, "at_other_broadenings_microohm_cm": {"0.05 eV": 133.0, "0.2 eV": 132.0, "0.4 eV": 139.0}, "notes_on_the_results": {"cautions": ["Among the checked alloys that were calculated at 100 to 200 µΩ cm, one constant did as well as this method (22%), so a small difference from another such alloy may not be real."]}}, "density_of_states": {"method": "Our sums over the same levels, in r²SCAN without spin, by our plane-wave PAW DFT code, each broadened by exp(−x²/s²) with s = 0.15 eV, and counting both spins.", "known_error": "It wasn't checked against measurements. A measured Sommerfeld coefficient is larger than the bare one, by the electrons' coupling to vibrations and spins.", "at_the_fermi_level_per_ev_and_atom": 0.53}, "run_times": ["r²SCAN ground state and Kubo–Greenwood sums in our DFT code (100 atoms): 171 s on 16 vCPUs (AMD EPYC)."]}